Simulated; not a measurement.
{"formula": "NiIr2Sn4", "space_group": "R-3m", "property": "plasma frequency and Fermi velocity", "method": {"name": "r²SCAN", "program": "The DFT code and BoltzTraP2 26.3.1", "known_error": "In our tests on 28 metals, its plasma frequencies missed the measured ones by 13% in the median and were mostly too high, most of all in the magnets Fe and FeSn, at 1.7 and 2.6 times the measured."}, "notes": ["BoltzTraP2 interpolated the bands from 512 irreducible k-points. The sums over the Fermi surface are at 300 K, without spin–orbit coupling. The plasma frequency is Drude's, unscreened. All electrons are taken to have one mean free path λ, which isn't calculated. Correlations that make electrons heavier are left out."], "values": {"plasma_frequency_eV": 5.11, "rms_fermi_velocity_1e5_m_per_s": 6.93, "resistivity_times_mean_free_path_1e-16_ohm_m2": 14.1, "lowest_plasma_frequency_eV": 2.67, "highest_plasma_frequency_eV": 5.96, "resistivity_times_mean_free_path_along_best_axis_1e-16_ohm_m2": 10.3, "resistivity_times_mean_free_path_along_worst_axis_1e-16_ohm_m2": 53.2}, "structure": {"cell": {"a": 4.171, "c": 27.465}, "sites": [["Ni", "3a", 0, 0, 0], ["Ir", "6c", 0, 0, 0.0946], ["Sn", "6c", 0, 0, 0.1997], ["Sn", "6c", 0, 0, 0.3771]], "relaxed_in": "r²SCAN", "starting_structure": "a calculated one from the Alexandria database"}, "ground_state": {"method": "r²SCAN", "program": "dft", "energy_above_hull_meV_per_atom": 49, "magnetic_order": "none"}, "notes_on_the_results": {"notes": ["The plasma frequency is 5.96 eV in the ab plane and 2.67 along c, with a root mean square of 5.11. On their own k-mesh, these sums have 0.41 states per eV and atom at the Fermi level.", "The resistivity times λ is 10.3 × 10⁻¹⁶ Ω m² in the ab plane and 53.2 along c, with a harmonic mean of 14.1."]}, "run_times": {"this_property": ["r²SCAN single point with band energies (7 atoms, 392 k-points, bands at 72 k-points): 15 s on 4 vCPUs (AMD EPYC).", "r²SCAN single point with band energies, 4 runs (7 atoms, 392 k-points): from 9 s (bands at 198 k-points) to 18 s (bands at 320 k-points) on 16 vCPUs, summing to 51 s.", "BoltzTraP2, band interpolation and Boltzmann transport, 3 runs (7 atoms, 6 bands): from 7 s (198 irreducible k-points) to 8 s (512 irreducible k-points) on 4 vCPUs (AMD EPYC), summing to 23 s.", "Together these used 16 vCPU-minutes."]}}